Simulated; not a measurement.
{"formula": "LaAuSb2", "space_group": "I4/mmm", "property": "Mössbauer parameters", "of": {"nucleus": "121Sb"}, "method": {"name": "r²SCAN+rVV10", "program": "dft", "known_error": "In our tests its isomer shifts missed 16 measured ones by 0.5 mm/s on average, and its quadrupole couplings missed 83 measured ones of various elements, three of them Sb's, by 10% in the median."}, "notes": ["The parameters are for atoms at rest. Velocities are for the γ ray of 37.13 keV. The coupling is eQVzz, for the ground level's tabulated quadrupole moment Q of −543 mb (Stone, IAEA, INDC(NDS)-0833, 2021). A site's number counts its element's sites in the structure's order.", "The isomer shift is against InSb, from the density at the nucleus by a straight line that is fitted to the measured shifts of 16 sites. In our tests that line put InSb itself at +0.47 mm/s, and not at zero. How well it ranks similar crystals hasn't been tested.", "Spin–orbit coupling is left out, which can move the gradients at and beside Au and Sb. In our tests it moved some heavy elements' by next to nothing, and Bi's in Bi₂Se₃ by over half."], "caution": "The crystal's structure or ground state is in some doubt; see the notes after the results.", "structure": {"cell": {"a": 4.429, "c": 21.26}, "sites": [["La", "4e", 0, 0, 0.1224], ["Au", "4d", 0, 0.5, 0.25], ["Sb", "4c", 0, 0.5, 0], ["Sb", "4e", 0, 0, 0.3339]], "relaxed_in": "r²SCAN+rVV10", "starting_structure": "a calculated one from the Alexandria database"}, "values": {"sites": {"Sb1": {"isomer_shift_mm_per_s": -1.2, "quadrupole_coupling_mm_per_s": 18.71, "Vzz_1e21_V_per_m2": -42.7, "asymmetry": 0.31, "Vzz_axis": "along c"}, "Sb2": {"isomer_shift_mm_per_s": 0.47, "quadrupole_coupling_mm_per_s": -4.82, "Vzz_1e21_V_per_m2": 11.0, "asymmetry": 0, "Vzz_axis": "along c"}}, "mean_isomer_shift_mm_per_s": -0.37}, "ground_state": {"method": "r²SCAN+rVV10", "program": "dft", "energy_above_hull_meV_per_atom": 39, "magnetic_order": "none"}, "notes_on_the_results": {"notes": ["By Löwdin's projections, Sb1's valence shell holds 1.68 s and 3.40 p electrons, of which the p orbital along the axis of Vzz holds 1.41 electrons, and the two across it 0.99 each on average; Sb2's valence shell holds 1.60 s and 3.74 p electrons, of which the p orbital along the axis of Vzz holds 1.23 electrons, and the two across it 1.25 each on average. These counts move charge from anions to cations, so they compare only between sites with like neighbours, and to about 0.03 electron. In our tests such counts followed large changes of a gradient, but not always those of about 10%. In a few test crystals an s electron was worth about −19 mm/s of shift, and a p electron +1.", "The remaining notes are on the crystal's structure and ground state.", "Another structure of this formula, a measured one (COD 1510213) in space group P4/nmm, lies 8 meV per atom below the crystal."]}, "run_times": {"this_property": ["r²SCAN+rVV10 single point with electric field gradients, 2 runs (8 atoms): 10 s (1,125 k-points) and 21 s (2,048 k-points) on 16 vCPUs (AMD EPYC).", "r²SCAN+rVV10 single point (8 atoms, 512 k-points): 35 s on 4 vCPUs (Intel Xeon).", "Together these used 11 vCPU-minutes."]}}